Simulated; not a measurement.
{"formula": "RuPtAl2", "space_group": "P4/mmm", "property": "Mössbauer parameters", "of": {"nucleus": "99Ru"}, "method": {"name": "r²SCAN", "program": "dft", "known_error": "In our tests its isomer shifts missed 11 measured ones by 0.06 mm/s on average, of a range of 1.9."}, "notes": ["The parameters are for atoms at rest. Velocities are for the γ ray of 89.4 keV. The coupling is eQVzz, for the excited level's tabulated quadrupole moment Q of +231 mb (Stone, IAEA, INDC(NDS)-0833, 2021).", "The isomer shift is against Ru metal, from the density at the nucleus by a straight line that is fitted to the measured shifts of 11 sites. Four of those are complex ions, which we calculated in salts of our own choice. We haven't compared this nucleus's calculated couplings with measured ones.", "Spin–orbit coupling is left out, which can move the gradients at and beside Pt. In our tests it moved some heavy elements' by next to nothing, and Bi's in Bi₂Se₃ by over half."], "values": {"sites": {"Ru": {"isomer_shift_mm_per_s": -0.53, "quadrupole_coupling_mm_per_s": 0.07, "Vzz_1e21_V_per_m2": 0.9, "asymmetry": 0, "Vzz_axis": "along c"}}}, "structure": {"cell": {"a": 4.178, "c": 3.117}, "sites": [["Ru", "1a", 0, 0, 0], ["Pt", "1c", 0.5, 0.5, 0], ["Al", "2e", 0, 0.5, 0.5]], "relaxed_in": "r²SCAN", "starting_structure": "a calculated one from the Open Quantum Materials Database"}, "ground_state": {"method": "r²SCAN", "program": "dft", "energy_above_hull_meV_per_atom": 0, "magnetic_order": "none"}, "notes_on_the_results": {"notes": ["By Löwdin's projections, Ru's d orbitals hold 7.67 electrons, and dxy + dx²−y² − (dxz + dyz)/2 − dz² is +0.07, with z along the axis of Vzz. These counts move charge from anions to cations, so they compare only between sites with like neighbours, and to about 0.03 electron. A positive imbalance makes Vzz more positive, but uneven p orbitals, which aren't counted, often outweigh it."]}, "run_times": {"this_property": ["r²SCAN single point with electric field gradients (4 atoms, 18,050 k-points): 10 s on 16 vCPUs (AMD EPYC).", "r²SCAN single point with electric field gradients (4 atoms, 7,056 k-points): 15 s on 4 vCPUs (AMD EPYC).", "r²SCAN single point (4 atoms, 3,630 k-points): 9 s on 4 vCPUs (AMD EPYC).", "Together these used 4.3 vCPU-minutes."]}}